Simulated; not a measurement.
{"formula": "YPdGa2", "space_group": "Cmcm", "property": "surface energy and work function", "of": {"face": "(0 1 0)", "termination": "Y, with 2 Ga at 0.39 Å beneath it as cut"}, "method": {"name": "r²SCAN on a slab", "program": "dft", "known_error": "In our r²SCAN tests, work functions were 0.2 eV too low on average and up to 0.7 (37 faces of 16 crystals), and five elements' mean surface energies within 21% of measurement; compounds' are untested."}, "notes": ["The surface stress is rough: in our test on one face of a metal, it went from 0.8 to 1.9 N/m with the mesh and the thickness.", "The cut breaks 27.6 Y–Ga (3.36 Å), 6.9 Ga–Ga (2.67 Å) and 6.9 Y–Pd (2.93 Å) bonds per nm², for the two new faces together.", "The slab is bare and stoichiometric. A learned potential (PET-OMat) chose its cut and starting positions, from which r²SCAN relaxed it. A reconstruction may have been missed, and no other thickness was tried."], "values": {"surface_energy_J_per_m2": 1.22, "work_function_eV": 3.38, "tensile_surface_stress_averaged_over_directions_N_per_m": 0.9, "outer_atoms_move_out_from_slab_middle_A": {"Y": -0.1}}, "structure": {"cell": {"a": 4.409, "b": 10.11, "c": 6.578}, "sites": [["Y", "4c", 0, 0.0888, 0.25], ["Pd", "4c", 0, 0.799, 0.25], ["Ga", "8f", 0, 0.3727, 0.0548]], "relaxed_in": "r²SCAN", "starting_structure": "a calculated one from the Materials Project", "slab": {"atoms": 24, "thickness_A": 15.2, "surface_cell": {"a": 4.41, "b": 6.58, "gamma": 90.0}}}, "ground_state": {"method": "r²SCAN", "program": "dft", "energy_above_hull_meV_per_atom": 0, "magnetic_order": "none"}, "notes_on_the_results": {"notes": ["Another cut of this face gives 1.24 J/m²."]}, "run_times": {"this_property": ["The learned potential PET-OMat, first guess at the structure, which DFT may not use (8 atoms): 12 s on 4 vCPUs (AMD EPYC).", "The learned potential PET-OMat, screening and relaxations of candidate slabs, 3 runs (at most 112 atoms): from 29 s (1 face) to 2.3 min (13 faces) on 16 vCPUs, summing to 3.4 min.", "r²SCAN relaxation in a fixed cell, 5 runs (cell with vacuum): from 20 s (16 atoms, 81 k-points, 5 steps) to 34 s (24 atoms, 42 k-points, 5 steps) on 16 vCPUs (AMD EPYC), summing to 2.4 min.", "r²SCAN single point, 8 runs: from 12 s (8 atoms, 1,521 k-points) to 34 s (24 atoms, 90 k-points, cell with vacuum) on 16 vCPUs (AMD EPYC), summing to 3.1 min.", "Together these used 2.4 vCPU-hours.", "These runs were for 5 cuts of its faces together."]}}